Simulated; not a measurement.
{"formula": "Ge2Sb2Te5", "space_group": "P-3m1", "property": "core-level shift in X-ray photoemission", "of": {"line": "Sb 3d", "reference": "antimony, in space group 166"}, "method": {"name": "r²SCAN without spin–orbit coupling, with a core electron taken out of one atom in a supercell of 81 atoms, and the valence electrons relaxed (ΔSCF). Our own script subtracts the reference crystal's result", "program": "VASP 6.6.1, with our DFT code and pydefect 0.10.1 for a charged supercell's images", "known_error": "In our tests on 31 lines of mostly covalent crystals with a gap and no oxygen or halogen, it missed the measured shifts by 0.3 eV on average, usually too high, and by about 0.9 in diamond, AlN and ZnS, while in ionic oxides most shifts were about 1 eV too high."}, "notes": ["The hole leaves the supercell charged. The screening part includes a correction of +0.03 eV for its periodic images, with the electrons' permittivity of 34.0 to 55.4 that our DFT code gives in r²SCAN.", "Counted from the valence band's top, as the known error's measurements of such crystals are too, a shift tells as much of that top as of the atom's charge. Counted from the Fermi level, as most spectra are, the line would lie higher by up to that top's real distance from the conduction band. The top is r²SCAN's, whose error differs between kinds of state, so a small shift between two crystals with unlike tops may be the functional's.", "If the valence band's top is mainly of the p states of Te, spin–orbit coupling would raise it, and the shift with it, by tenths of an eV.", "A positive shift is a higher binding energy than the reference's. The initial-state part is from the level's depth in the ground state, and the screening part is positive where the hole is screened less well than in the reference. Satellites, vibrations and surfaces are left out.", "The level's depth is from the crystal's own cell, and the screening part from two runs of the supercell with the same settings, with the hole and without. There the hole's atom is a species of its own, and the others may have softer PAW files.", "The reference was calculated at its measured structure.", "The remaining notes are on the crystal's structure and ground state.", "A crystal with this formula and space group has been made, but this one began from another, predicted structure, and needn't have the same arrangement of atoms.", "Without spin–orbit coupling, a narrow gap in r²SCAN+rVV10 of a compound of Sb, Te, Hg or Tl can be too wide as well as too narrow.", "With spin–orbit coupling a gap in r²SCAN+rVV10 is usually too narrow, so it needn't be nearer the real one than the gap without."], "values": {"binding_energy_from_the_valence_band_top_eV": 528.78, "binding_energy_shift_eV": 0.58, "initial_state_part_eV": 0.39, "screening_part_eV": 0.19, "counted_from": "the valence band's top", "reference_counted_from": "the Fermi level"}, "structure": {"cell": {"a": 4.246, "c": 17.214}, "sites": [["Ge", "2d", "1/3", "2/3", 0.0993], ["Sb", "2c", 0, 0, 0.3134], ["Te", "1a", 0, 0, 0], ["Te", "2d", "1/3", "2/3", 0.4126], ["Te", "2d", "1/3", "2/3", 0.8038]], "relaxed_in": "r²SCAN+rVV10", "starting_structure": "a calculated one from the Materials Project"}, "ground_state": {"method": "r²SCAN+rVV10", "program": "our DFT code", "energy_above_hull_meV_per_atom": 17, "magnetic_order": "none"}, "run_times": {"this_property": ["Our DFT code, r²SCAN DFPT permittivity and Born charges with their ground state (9 atoms, 144 k-points, 2,304-point k-mesh for the density and further k-points of its own for the field's response): 6.0 min on 16 vCPUs (AMD EPYC).", "pydefect, image-charge correction: 2 s on 4 vCPUs (Intel Xeon).", "Its runs, timed or not, include those on its reference."]}}